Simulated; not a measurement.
{"formula": "Ba2NiMoO6", "space_group": "Fm-3m", "property": "lattice thermal conductivity", "of": {"temperature_K": 600}, "method": {"name": "the phonons' Boltzmann equation with three-phonon, four-phonon and isotope scattering but none by spins, and wave-like tunnelling between branches, on forces from r²SCAN+U", "program": "The DFT code, phono3py 4.13 and FourPhonon 1.3, with our own scripts for the force constants", "known_error": "In our test of r²SCAN near 300 K on 44 crystals that are bonded in three dimensions, it lay typically 13% above single crystals' measured values and 50% above polycrystals', and one in ten was off by a factor of 2. None of those was a metal or a magnet, or held hydrogen."}, "notes": ["The conductivity is a mean over directions, for the perfect lattice as it is at 0 K, whether or not that survives to this temperature.", "The force constants were fitted to the forces in 26 randomly displaced supercells, with Born charges found by perturbation theory with PBEsol+U, on the crystal as relaxed in that, with a U of 4.38 eV on Mo and 6.2 eV on Ni.", "The strongest bonds set the cubic forces' share, which says little of a loosely held atom.", "The carriers' medians are weighted by the heat that each mode carries, and that of the free path needn't be the product of the other two. These medians follow whichever modes still carry the heat, so more scattering can raise them.", "Branches are counted from the lowest at each wavevector.", "The phonons' mesh has 729 wavevectors, and a listed mode's share of the heat is that of all its equivalent wavevectors together. The modes nearest Γ also stand for the longer waves that the mesh misses, so their shares, and those of the lowest frequencies, depend on the mesh.", "Tunnelling between branches is in the conductivity, and is left out of the shares of the heat and of the medians.", "The grains' walls are taken to scatter every phonon.", "The heat capacity and the diffusivity too are the vibrations' alone.", "Wavevectors q are in the reciprocal axes of the conventional cell.", "The remaining notes are on the crystal's structure and ground state.", "In our tests on oxides of divalent Mn or Ni, the gap in r²SCAN with a U was mostly too narrow, by up to 1.8 eV.", "r²SCAN+U can choose the wrong magnetic order, or give one to a crystal that really has none."], "values": {"conductivity_W_per_m_K": 3.3, "isotopically_pure_conductivity_W_per_m_K": 3.3, "conductivity_in_100_nm_grains_W_per_m_K": 2.6, "frequency_below_which_heat_is_carried_in_100_nm_grains_cm-1": {"50%": 86, "90%": 305}, "percent_of_heat_by_the_lowest_three_branches_in_100_nm_grains": 57, "lattice_thermal_diffusivity_mm2_per_s": 1.1, "isochoric_heat_capacity_MJ_per_m3_K": 2.97, "heat_carriers": {"median_free_path_nm": 13, "median_speed_km_per_s": 3.0, "median_lifetime_ps": 4.6, "percent_of_heat_capacity_that_carries_half_the_heat": 0.8}, "frequency_below_which_heat_is_carried_cm-1": {"50%": 75, "90%": 243}, "percent_of_heat_by_frequency_cm-1": {"0 to 50": 34, "50 to 100": 31, "100 to 150": 10, "150 to 200": 11, "200 to 250": 5, "250 to 300": 1, "300 to 350": 1, "350 to 400": 2, "400 to 450": 3, "over 450": 3}, "percent_of_heat_by_branch": {"1": 17, "2": 21, "3": 27, "4": 4, "5": 2, "6": 3, "7 to 30": 26}, "modes_that_carry_the_most_heat": [{"branch": 3, "at": "q = (1/9, 1/9, 1/9)", "equivalent_wavevectors": 8, "frequency_cm-1": 49, "speed_km_per_s": 6.0, "lifetime_ps": 16, "percent_of_heat": 12.3}, {"branch": 3, "at": "q = (1/3, 1/9, 1/9)", "equivalent_wavevectors": 24, "frequency_cm-1": 86, "speed_km_per_s": 4.9, "lifetime_ps": 4.9, "percent_of_heat": 5.4}, {"branch": 2, "at": "q = (2/9, 0, 0)", "equivalent_wavevectors": 6, "frequency_cm-1": 33, "speed_km_per_s": 3.4, "lifetime_ps": 27, "percent_of_heat": 4.8}, {"branch": 1, "at": "q = (2/9, 0, 0)", "equivalent_wavevectors": 6, "frequency_cm-1": 33, "speed_km_per_s": 3.4, "lifetime_ps": 27, "percent_of_heat": 4.8}, {"branch": 3, "at": "q = (2/9, 2/9, 0)", "equivalent_wavevectors": 12, "frequency_cm-1": 76, "speed_km_per_s": 5.2, "lifetime_ps": 5.8, "percent_of_heat": 4.0}, {"branch": 2, "at": "q = (2/9, 2/9, 0)", "equivalent_wavevectors": 12, "frequency_cm-1": 46, "speed_km_per_s": 3.3, "lifetime_ps": 13, "percent_of_heat": 3.6}, {"branch": 2, "at": "q = (1/3, 1/9, 1/9)", "equivalent_wavevectors": 24, "frequency_cm-1": 51, "speed_km_per_s": 3.0, "lifetime_ps": 7.7, "percent_of_heat": 3.1}, {"branch": 1, "at": "q = (1/9, 1/9, 1/9)", "equivalent_wavevectors": 8, "frequency_cm-1": 26, "speed_km_per_s": 3.1, "lifetime_ps": 12, "percent_of_heat": 2.4}], "heat_capacity_weighted_anharmonic_linewidth_percent_of_frequency": 3.5, "cubic_forces_at_classical_thermal_displacements_percent_of_harmonic": 22, "four_phonon_percent_of_heat_carrying_phonons_scattering": 14, "tunnelling_percent_of_conductivity": 12}, "structure": {"cell": {"a": 8.068}, "sites": [["Ba", "8c", 0.25, 0.25, 0.25], ["Ni", "4a", 0, 0, 0], ["Mo", "4b", 0.5, 0.5, 0.5], ["O", "24e", 0.2613, 0, 0]], "relaxed_in": "r²SCAN+U (U = 2.4 eV on Ni and 2.7 eV on Mo)", "starting_structure": "a measured one from the Crystallography Open Database"}, "ground_state": {"method": "r²SCAN+U", "program": "dft", "energy_above_hull_meV_per_atom": 0, "magnetic_order": "antiferromagnetic"}, "notes_on_the_results": {"notes": ["The forces are those of the antiferromagnetic state that was calculated, at 0 K. Its spins then have less symmetry than the crystal, so the fit averages the force constants over their domains, and misses the harmonic forces by 1.4%. Heat that the spins carry is left out, and so is their scattering of phonons. That scattering would lower the lattice's part, above all where the spins are disordered. In our test at 300 K, MnF₂, MnO and MnTe, and NiO and Fe₂O₃ with a U, came out at 0.7 to 1.4 times their measured conductivities, but Cr₂O₃ at 3.4 times.", "The conductivity would be 16% higher without four-phonon scattering, and unchanged in the relaxation-time approximation.", "Our own correction for the longest sound waves, which phono3py's mesh samples poorly, gives 13% of the conductivity.", "Tunnelling isn't calculated again for the mean values without four-phonon scattering, with one isotope of each element and in grains, but is held at 0.39 W/(m K).", "By the fitted force constants, the lowest optical mode at Γ is 123 cm⁻¹, with 100% of its kinetic energy on Ba; and the lowest mode of the waves that double the cell, at L, is 83 cm⁻¹, moving the atoms mostly across the wavevector, with 76% of its kinetic energy on Ba and 16% on Mo.", "A separate calculation of its harmonic spectrum, by frozen waves, found no imaginary mode at its own wavevectors."]}, "run_times": {"this_property": ["Drawing of randomly displaced supercells: 1 s on 4 vCPUs (AMD EPYC).", "r²SCAN+U single point, 30 runs (spin-polarised): from 19 s (60 atoms, 6 k-points) to 57 s (100 atoms, 2×2×2 k-mesh) on 16 vCPUs (AMD EPYC), summing to 19 min.", "PBEsol+U single point, 2 runs (20 atoms, spin-polarised): 12 s (32 k-points) and 36 s (196 k-points) on 4 vCPUs (AMD EPYC).", "PBEsol+U relaxation (20 atoms, 32 k-points, spin-polarised, 5 steps): 18 s on 4 vCPUs (AMD EPYC).", "PBEsol+U single point with band energies, 3 runs (20 atoms, 196 k-points, spin-polarised): from 17 s (bands at 22 k-points) to 24 s (bands at 47 k-points) on 16 vCPUs (AMD EPYC), summing to 58 s.", "PBEsol+U DFPT permittivity and Born charges with their ground state (20 atoms, 64 k-points, 128-point k-mesh for the field's response in a reduced basis, spin-polarised): 2.8 min on 16 vCPUs (AMD EPYC).", "phono3py and FourPhonon, phonon Boltzmann transport with three-phonon scattering and randomly sampled four-phonon processes, after a fit of force constants to given forces (10 atoms, 729 three-phonon q-points): 55 s on 16 vCPUs (AMD EPYC).", "Together these used 6.3 vCPU-hours."]}}